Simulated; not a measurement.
{"formula": "Sc5Mg5Ag2", "space_group": "C2/m", "property": "electric field gradients and quadrupole couplings", "method": {"name": "r²SCAN", "program": "dft", "known_error": "In our tests on 74 crystals, none a known magnet or with a U, 83 quadrupole couplings lay typically 10% from the measured ones, but small ones can be far off, and in four salts with nearly degenerate d orbitals Fe's Mössbauer splittings were mostly 1.6 to 3 times too large."}, "notes": ["The gradients are for atoms at rest. Vzz is the tensor's principal value of largest size. A coupling is the size of eQVzz/h, for the isotope's tabulated quadrupole moment Q (Stone, IAEA, INDC(NDS)-0833, 2021). A site's number counts its element's sites in the structure's order.", "The gradients are those of the magnetic state, whose order, uneven filling of the orbitals or slight distortion can give a site a gradient or an asymmetry that the structure's symmetry forbids. Where it makes a site's atoms differ, the largest is given. An NQR line leaves out the hyperfine field of that order, which would split it."], "caution": "Some of these results are doubtful; see the notes after them.", "structure": {"cell": {"a": 8.652, "b": 4.988, "c": 12.818, "beta": 102.99}, "sites": [["Sc", "2a", 0, 0, 0], ["Sc", "4i", 0.1424, 0, 0.4268], ["Sc", "4i", 0.4006, 0, 0.1999], ["Mg", "2d", 0, 0.5, 0.5], ["Mg", "4i", 0.2255, 0, 0.6777], ["Mg", "4i", 0.3068, 0, 0.9212], ["Ag", "4i", 0.0719, 0, 0.2126]], "relaxed_in": "r²SCAN", "starting_structure": "a calculated one from the Alexandria database"}, "values": {"sites": {"Sc1": {"Vzz_1e21_V_per_m2": -2.16, "asymmetry": 0.0, "Vzz_axis": "towards a neighbouring Ag", "isotope": "45Sc", "quadrupole_coupling_size_MHz": 11.5, "highest_NQR_line_MHz": 2.46}, "Sc2": {"Vzz_1e21_V_per_m2": -1.32, "asymmetry": 0.0, "Vzz_axis": "towards a neighbouring Ag", "isotope": "45Sc", "quadrupole_coupling_size_MHz": 7.01, "highest_NQR_line_MHz": 1.5}, "Sc3": {"Vzz_1e21_V_per_m2": 2.69, "asymmetry": 0.01, "Vzz_axis": "at 87° to its shortest bond (to Ag)", "isotope": "45Sc", "quadrupole_coupling_size_MHz": 14.3, "highest_NQR_line_MHz": 3.07}, "Mg1": {"Vzz_1e21_V_per_m2": 1.0, "asymmetry": 0.0, "isotope": "25Mg", "quadrupole_coupling_size_MHz": 4.81, "highest_NQR_line_MHz": 1.44}, "Mg2": {"Vzz_1e21_V_per_m2": -0.03}, "Mg3": {"Vzz_1e21_V_per_m2": 0.22, "asymmetry": 0.04, "isotope": "25Mg", "quadrupole_coupling_size_MHz": 1.07, "highest_NQR_line_MHz": 0.32}, "Ag": {"Vzz_1e21_V_per_m2": 13.5, "asymmetry": 0.01}}}, "ground_state": {"method": "r²SCAN", "program": "dft", "energy_above_hull_meV_per_atom": 80, "magnetic_order": "ferromagnetic"}, "notes_on_the_results": {"notes": ["At Mg1, Mg2, Mg3 and Ag, a coarser mesh of k-points may change the gradient by up to a quarter, or by 0.04 × 10²¹ V/m² where it is small.", "At Mg2 the asymmetry comes out as 0.46, and 25Mg's coupling and highest NQR line as 0.158 and 0.046 MHz. Only Vzz is given as a value, and it shows only that the gradient is near zero, since in a metal so small a one may be mostly the k-mesh's noise.", "The remaining notes are on the crystal's structure and ground state.", "The crystal's structure is within 0.1 Å of space group R-3m.", "DFT often gives a metal weak moments that the real one lacks, so this one's may not be real."]}, "run_times": {"this_property": ["r²SCAN single point with electric field gradients, 2 runs (12 atoms, spin-polarised): 24 s (363 k-points) and 85 s (735 k-points) on 16 vCPUs (AMD EPYC)."]}}